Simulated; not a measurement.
{"formula": "Nb3Fe2", "space_group": "P4/mmm", "property": "Bader charges", "method": {"name": "r²SCAN, with Bader's analysis of the density", "program": "our DFT code", "known_error": "In our tests on over 100 crystals, our DFT code's and VASP's mean charges of an element differed by 0.01 e in the median, and by about 0.3 e at most, in perchlorates, where our DFT code's match a calculation with all the electrons."}, "notes": ["Sites are numbered by element in the order of the structure's list, and are given only where an element's atoms differ by 0.05 e or more.", "A Bader charge is not an oxidation state: in a salt it's usually smaller, and in an alloy it also counts how the atoms share the space.", "Our own script averages the atoms' charges, and gives any maximum of the density on a bond between two like atoms of a non-metal or metalloid to those atoms.", "Electrons between the atoms, as in an electride, count as an atom's unless the density has a maximum there.", "The remaining notes are on the crystal's structure and ground state.", "r²SCAN puts the magnetic metals Cr, Fe and Co too low in energy beside many of their compounds, so one that has been made can seem unstable, most of all where that element is among its competing phases.", "r²SCAN can give a metal moments that are too large, or that the real one lacks, and can choose the wrong order."], "caution": "The crystal's structure or ground state is in some doubt; see the notes after the results.", "structure": {"cell": {"a": 3.136, "c": 15.669}, "sites": [["Nb", "1a", 0, 0, 0], ["Nb", "1d", 0.5, 0.5, 0.5], ["Nb", "2g", 0, 0, 0.193], ["Nb", "2g", 0, 0, 0.3889], ["Fe", "2h", 0.5, 0.5, 0.0972], ["Fe", "2h", 0.5, 0.5, 0.2927]], "relaxed_in": "r²SCAN", "starting_structure": "a guess, made by putting other elements into a known structure and scaling its cell"}, "values": {"mean_charges_e": {"Nb": 0.5, "Fe": -0.74}, "charges_of_unlike_sites_e": {"Nb1": 0.74, "Nb2": 0.0, "Nb3": 0.75, "Nb4": 0.37}, "mean_basin_volumes_Å3": {"Nb": 15.7, "Fe": 14.9}}, "ground_state": {"method": "r²SCAN", "program": "our DFT code", "energy_above_hull_meV_per_atom": 94, "magnetic_order": "ferromagnetic", "kind_of_order_is_decided_in_this_method": false}, "notes_on_the_results": {"notes": ["The remaining notes are on the crystal's structure and ground state.", "Another structure of this formula, one built by analogy with a form of Nb₃Os₂, in space group Cmm2, lies 54 meV per atom below the crystal.", "The magnetic order is undecided, since the lowest states are too close to rank with confidence."]}, "run_times": {"this_property": ["Our DFT code, r²SCAN single point with Bader charges (10 atoms, 576 k-points, spin-polarised): 1.8 min on 4 vCPUs (AMD EPYC)."]}}